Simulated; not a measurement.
{"formula": "TlYbI3", "space_group": "Cmcm", "property": "orbital make-up of the electronic states", "method": {"name": "r²SCAN+rVV10, with Löwdin's projections of the states", "program": "our DFT code", "known_error": "In our tests on 61 crystals, our DFT code and VASP agreed within 0.05 eV on a centre and 1 point on a share nine times in ten, but another choice of orbitals often changes a share by 10 to 60% of itself, and typically moves a centre by 0.1 eV, or by 0.3 for an early metal's d and 0.7 for a metal's p."}, "notes": ["Our DFT code projects the states on free atoms' orbitals, made orthogonal by Löwdin's method, and our own script averages over energy, so counts and shares are approximate.", "A shell's centre is the mean energy of the middle 80% of its filled states, over all its element's atoms, and its marks are the means around their 10% and 90% points. Its count includes its share of the bonds, so a formally empty shell has one too.", "Energies are from the valence-band top, and states are counted down to −12 eV, or −17 for Tl 6s, Tl 6p, Yb 5d and I 5p. A shell may have gaps between its marks, so its centre is a mean and needn't be a level. Weight in a distant band can pull a mark far out, and the centre too.", "The shares of the highest filled and the lowest empty state are means over any states that are degenerate with them. Those within 0.3 eV can differ, since a flatter band nearby can outweigh that state.", "The rest of the states lies in shells that aren't named, such as most elements' outer s, or in no orbital, as between the atoms. Most metals' empty p shells aren't projected on, so their neighbours' counts and shares take in part of that weight.", "The d shell of Yb is wide enough to take in part of the neighbours' states, so its weight in the filled states can be too high.", "These states are calculated without spin–orbit coupling, which would split I 5p, Tl 6p and Yb 4f, and could mix or swap the make-up of the band edges.", "The remaining notes are on the crystal's structure and ground state.", "r²SCAN binds trivalent Yb too weakly, by about 0.6 eV for each Yb atom beyond its usual error, and divalent YbCl₂ by 0.4, in our tests against measurement.", "r²SCAN puts ytterbium's filled 4f states too high, so the real gap may be much wider than r²SCAN's.", "The ground state's two gaps alone don't show whether spin–orbit coupling has inverted the bands.", "With spin–orbit coupling a gap in r²SCAN+rVV10 is usually too narrow, unless the bands are inverted, so it needn't be nearer the real one than the gap without."], "values": {"filled_shells": {"Tl 6s": {"electrons_per_atom": 2.0, "centre_eV": -6.58, "lower_mark_eV": -7.5, "upper_mark_eV": -3.4}, "Tl 6p": {"electrons_per_atom": 0.9, "centre_eV": null, "lower_mark_eV": null, "upper_mark_eV": -3.7}, "Yb 5d": {"electrons_per_atom": 1.5, "centre_eV": null, "lower_mark_eV": null, "upper_mark_eV": -3.6}, "Yb 4f": {"electrons_per_atom": 13.9, "centre_eV": -0.06, "lower_mark_eV": -0.1, "upper_mark_eV": 0.0}, "I 5p": {"electrons_per_atom": 5.2, "centre_eV": -4.24, "lower_mark_eV": -5.5, "upper_mark_eV": -3.3}}, "shares_within_0.3_eV_of_the_valence_band_top_percent": {"Yb 4f": 99}, "shares_within_0.3_eV_of_the_conduction_band_bottom_percent": {"Tl 6p": 52, "Yb 5d": 27, "I 5p": 6, "Yb 4f": 1, "the rest": 15}, "shares_of_the_highest_filled_state_percent": {"Yb 4f": 98, "I 5p": 2}, "shares_of_the_lowest_empty_state_percent": {"Tl 6p": 42, "Yb 5d": 29, "I 5p": 3, "the rest": 25}}, "structure": {"cell": {"a": 4.482, "b": 14.856, "c": 11.551}, "sites": [["Tl", "4c", 0, 0.2539, 0.25], ["Yb", "4a", 0, 0, 0], ["I", "4c", 0, 0.9297, 0.25], ["I", "8f", 0, 0.3611, 0.5538]], "relaxed_in": "r²SCAN+rVV10", "starting_structure": "a calculated one from the Open Quantum Materials Database"}, "ground_state": {"method": "r²SCAN+rVV10", "program": "our DFT code", "energy_above_hull_meV_per_atom": 0, "magnetic_order": "none"}, "notes_on_the_results": {"notes": ["Part of Tl 6p lies far down, among the s bands, which pull its lower mark down to −14.5 eV, and can pull its centre too, which comes out at −6.02 eV, so neither is given as a value.", "Part of Yb 5d lies far down, among the s bands, which pull its lower mark down to −14.4 eV, and can pull its centre too, which comes out at −6.86 eV, so neither is given as a value."]}, "run_times": {"this_property": ["Our DFT code, r²SCAN+rVV10 single point with density of states (10 atoms, 147 k-points, 845-point k-mesh for the density of states): 59 s on 16 vCPUs (Intel Xeon)."]}}